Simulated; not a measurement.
{"formula": "Sc4FeSb", "space_group": "C2/c", "property": "Bader charges", "method": {"name": "r²SCAN, with Bader's analysis of the density", "program": "our DFT code", "known_error": "In our tests on over 100 crystals, our DFT code's and VASP's mean charges of an element differed by 0.01 e in the median, and by about 0.3 e at most, in perchlorates, where our DFT code's match a calculation with all the electrons."}, "notes": ["Sites are numbered by element in the order of the structure's list, and are given only where an element's atoms differ by 0.05 e or more.", "A Bader charge is not an oxidation state: in a salt it's usually smaller, and in an alloy it also counts how the atoms share the space.", "Our own script averages the atoms' charges, and gives any maximum of the density on a bond between two like atoms of a non-metal or metalloid to those atoms.", "Electrons between the atoms, as in an electride, count as an atom's unless the density has a maximum there.", "The values leave out spin–orbit coupling.", "The remaining notes are on the crystal's structure and ground state.", "r²SCAN puts the magnetic metals Cr, Fe and Co too low in energy beside many of their compounds, so one that has been made can seem unstable, most of all where that element is among its competing phases.", "r²SCAN can give a metal moments that are too large, or that the real one lacks, and can choose the wrong order."], "values": {"mean_charges_e": {"Sc": 1.17, "Fe": -2.47, "Sb": -2.21}, "charges_of_unlike_sites_e": {"Sc1": 1.14, "Sc2": 1.2}, "mean_basin_volumes_Å3": {"Sc": 15.5, "Fe": 27.9, "Sb": 41.7}}, "structure": {"cell": {"a": 8.254, "b": 12.534, "c": 5.522, "beta": 112.66}, "sites": [["Sc", "8f", 0.1082, 0.1699, 0.0658], ["Sc", "8f", 0.2201, 0.4267, 0.3508], ["Fe", "4e", 0, -0.0001, 0.25], ["Sb", "4e", 0, 0.627, 0.25]], "relaxed_in": "r²SCAN", "starting_structure": "a calculated one from the Alexandria database"}, "ground_state": {"method": "r²SCAN", "program": "our DFT code", "energy_above_hull_meV_per_atom": 80, "magnetic_order": "ferrimagnetic"}, "run_times": {"this_property": ["Our DFT code, r²SCAN single point with Bader charges (12 atoms, 320 k-points, spin-polarised): 1.7 min on 16 vCPUs (AMD EPYC)."]}}